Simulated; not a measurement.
{"material": "CoGa on CdZnTe₂(001)", "family": "semiconductors under one contact", "design": {"semiconductor": "CdZnTe2", "face": "(001)", "contact": "CoGa"}, "name": "CoGa on CdZnTe₂(001)", "semiconductor": "CdZnTe2", "semiconductor_face": "(001)", "contact": "CoGa", "contact_structure": "CsCl type", "contact_space_group": "Pm-3m", "spin": "collinear, started from parallel moments", "terminating_element": null, "segregated_element": null, "method": "Periodic cells of alternating semiconductor and contact, each with two interfaces and its own orientation of the contact, which takes the strain. The learned potential PET-MAD chose each cell's endings and arrangement. Our DFT code then relaxed all but the semiconductor's middle in r²SCAN (PAW, 480 eV). A barrier joins r²SCAN's Fermi level to the bulk's HSE06 band edges through the electrostatic potential in that middle, with spin–orbit coupling in the valence edge. It and the interface energy are means of the cell's two interfaces. The interface energy is against the bulk semiconductor and the strained contact, whose strain energy is r²SCAN's, at the chemical potentials given, which are in the middle of any range that is left free, and against the pure element for any added atoms. What any stress in that crystal adds to their difference is taken out. The comparison with measurements doesn't test that strain energy. The interface energy with no reservoir has each cell at the potentials that favour it least, of those that the two crystals allow with the difference between the two mixed elements held as given. A relaxation has settled once its forces are under 0.12 eV/Å and the next step promises under 0.03 eV, or once they are under 0.35 eV/Å and two steps have gained under 0.03 eV.", "check_against_measurements": {"summary": "The calculated electron barriers were compared with 84 published values, for cleanly laid metals and a few silicides on 16 semiconductors, and their difference between two semiconductors under one contact was 0.42 eV off (root mean square), or 0.38 eV without two partly finished cases. Diamond, SiC, GaN and ZnO were then set aside, as their barriers had been 0.6 to 1.2 eV off in separate checks of changing the contact, and on the other eleven it was 0.30 eV off, against 0.58 eV for predicting none, with barriers that were 0.16 eV too low on average, and nearly 0.4 eV on ZnS, ZnTe and CdTe. The difference between two contacts on one III–V crystal was worse than predicting none, and so was that between two nitrides or other such compounds on Si or Ge. On Ge, counting a later comparison, six of the seven contacts that were calculated under 0.35 eV measure 0.49 to 0.60. The ordered alloys, InAs, GaSb, AlSb, AlP, BP, BAs, BeTe, CdSe, the polar faces of CdS, compound contacts on any of these but Si and Ge, hole barriers, interface energies and the effect of changing the face are unchecked.", "properties": {"electron barrier": {"bar": "missed, with an error in a change of 0.42 eV, against a bar of 0.40 and 1.50 for predicting no change, once two partly finished cases are counted", "least_change_taken_as_resolved": "0.45 eV"}}, "failed": {"a barrier's change between two contacts on one III–V crystal": "an error in a change of 0.22 eV, against a bar of 0.40 and 0.17 for predicting no change", "a barrier's change between two nitrides or other such compounds on Si or Ge": "an error in a change of 0.36 eV, against a bar of 0.40 and 0.26 for predicting no change"}}, "notes": ["with one cell, the barrier is that of the arrangement found, and another search could give a different one", "every interface is clean and at 0 K; the search lets the outer 3 to 4 Å of each crystal mix, which for a reactive metal can take up most or all of the contact, as that may be only 11 Å thick", "the search is short and can miss the lowest arrangement, and the barriers have no image lowering or band bending", "the k-mesh is shifted to leave out the zone's centre, so states at a band's very edge aren't sampled; a negative barrier means that the Fermi level lies in the band, and its size is rough", "VASP supplied the band edges' small steps from the k-mesh to the true extrema, and the spin–orbit shift", "the two mixed elements' chemical potentials differ as the energies of formation of CdTe and ZnTe do, or as nearly as the contact allows", "CdZnTe₂ is an ordered crystal, which stands for the alloy with equal parts", "a parent compound's calculated gap is 0.2 to 0.4 eV too narrow, so this crystal's is probably narrower than the real alloy's"], "caution": "Some of these results are doubtful; see the notes after them.", "electron_barrier_eV": 0.39, "hole_barrier_eV": 1.09, "hse06_band_gap_eV": 1.48, "interface_energy_J_per_m2": 0.75, "interface_energy_with_no_reservoir_J_per_m2": 1.16, "values_are": "means over the cells", "cells_without_a_result": 0, "barrier_standard_error_eV": 0.14, "barrier_standard_error_is": "from the 0.14 eV by which such a contact's cells usually scatter", "chemical_potentials_against_the_elements_eV": {"Cd": -0.56, "Zn": -0.56, "Te": -0.56, "Co": -0.18, "Ga": -0.18}, "cells": [{"contact_face": "(100)", "contact_strains_percent": [-0.9, -0.9], "area_angstrom2": 39.9, "formula": "Cd8Co20Ga25Te18Zn8", "electron_barrier_eV": 0.39, "hole_barrier_eV": 1.09, "interface_energy_J_per_m2": 0.75, "k_mesh": [4, 4, 1], "largest_force_eV_per_angstrom": 0.052, "relaxation_settled": true, "thickest_mixed_layer_angstrom": 0.0, "contact_atoms": 45, "contact_atoms_over_3.6_angstrom_from_the_semiconductors": 37, "structure_from_the_learned_potential": {"lattice_angstrom": [[4.468, 4.468, 0.0], [-4.468, 4.468, 0.0], [-2.75, 0.792, 41.879]], "species": ["Ga", "Ga", "Ga", "Ga", "Ga", "Co", "Co", "Co", "Co", "Co", "Ga", "Ga", "Ga", "Ga", "Ga", "Te", "Te", "Cd", "Cd", "Te", "Te", "Zn", "Zn", "Te", "Te", "Cd", "Cd", "Te", "Te", "Zn", "Zn", "Te", "Te", "Cd", "Cd", "Te", "Te", "Zn", "Zn", "Te", "Te", "Cd", "Cd", "Te", "Te", "Zn", "Zn", "Te", "Te", "Ga", "Ga", "Ga", "Ga", "Ga", "Co", "Co", "Co", "Co", "Co", "Ga", "Ga", "Ga", "Ga", "Ga", "Co", "Co", "Co", "Co", "Co", "Ga", "Ga", "Ga", "Ga", "Ga", "Co", "Co", "Co", "Co", "Co"], "cartesian_positions_angstrom": [[0.142, 2.302, -18.079], [-1.631, 5.886, -18.058], [-2.548, 3.189, -18.056], [1.034, 4.998, -18.052], [3.721, 4.079, -18.051], [-0.751, 4.1, -16.629], [-3.428, 4.969, -16.625], [1.944, 3.203, -16.614], [2.808, 5.875, -16.599], [0.147, 6.769, -16.426], [0.144, 2.304, -15.302], [-1.669, 5.852, -15.167], [3.716, 4.125, -15.139], [-2.522, 3.225, -15.136], [1.041, 4.943, -15.128], [2.354, 4.5, -12.757], [-1.93, 4.442, -12.737], [2.125, 2.23, -11.069], [2.262, 6.694, -10.969], [-0.042, 6.707, -9.358], [0.005, 2.235, -9.254], [0.002, -0.028, -7.82], [0.001, 4.501, -7.822], [2.234, 4.468, -6.376], [-2.234, 4.468, -6.376], [2.234, 2.234, -4.653], [2.234, 6.702, -4.653], [0.0, 6.702, -2.929], [0.0, 2.234, -2.929], [0.0, 0.0, -1.464], [0.0, 4.468, -1.464], [2.234, 4.468, 0.0], [-2.234, 4.468, 0.0], [2.234, 2.234, 1.724], [2.234, 6.702, 1.724], [0.0, 6.702, 3.447], [0.0, 2.234, 3.447], [0.0, 0.0, 4.912], [0.0, 4.468, 4.912], [2.234, 4.468, 6.376], [-2.234, 4.468, 6.376], [2.305, 2.236, 8.079], [2.195, 6.7, 8.077], [0.013, 2.229, 9.744], [0.017, 6.71, 9.897], [-0.001, 4.391, 11.254], [0.026, 0.097, 11.289], [2.244, 4.339, 12.729], [-2.208, 4.426, 12.766], [-1.758, 5.772, 15.153], [-2.567, 3.098, 15.156], [1.0, 4.872, 15.163], [3.614, 4.006, 15.19], [0.073, 2.201, 15.306], [0.074, 6.67, 16.458], [-0.821, 4.006, 16.621], [-3.497, 4.866, 16.635], [2.74, 5.774, 16.649], [1.868, 3.096, 16.652], [-1.7, 5.779, 18.07], [-2.618, 3.093, 18.073], [0.958, 4.894, 18.076], [3.654, 3.976, 18.079], [0.072, 2.202, 18.098], [2.748, 5.779, 19.522], [1.866, 3.092, 19.519], [-3.501, 4.876, 19.521], [0.074, 6.669, 19.514], [-0.818, 3.994, 19.52], [0.073, 2.202, 20.948], [3.648, 3.991, 20.949], [-1.713, 5.776, 20.949], [-2.606, 3.096, 20.951], [0.968, 4.883, 20.949], [2.751, 5.771, 22.377], [1.862, 3.096, 22.383], [-3.497, 4.888, 22.376], [0.067, 6.671, 22.38], [-0.812, 3.988, 22.378]]}, "structure_relaxed_in_r2scan": {"lattice_angstrom": [[4.468, 4.468, 0.0], [-4.468, 4.468, 0.0], [-2.755, 0.786, 41.962]], "species": ["Ga", "Ga", "Ga", "Ga", "Ga", "Co", "Co", "Co", "Co", "Co", "Ga", "Ga", "Ga", "Ga", "Ga", "Te", "Te", "Cd", "Cd", "Te", "Te", "Zn", "Zn", "Te", "Te", "Cd", "Cd", "Te", "Te", "Zn", "Zn", "Te", "Te", "Cd", "Cd", "Te", "Te", "Zn", "Zn", "Te", "Te", "Cd", "Cd", "Te", "Te", "Zn", "Zn", "Te", "Te", "Ga", "Ga", "Ga", "Ga", "Ga", "Co", "Co", "Co", "Co", "Co", "Ga", "Ga", "Ga", "Ga", "Ga", "Co", "Co", "Co", "Co", "Co", "Ga", "Ga", "Ga", "Ga", "Ga", "Co", "Co", "Co", "Co", "Co"], "cartesian_positions_angstrom": [[0.145, 2.304, -18.078], [-1.626, 5.904, -18.055], [-2.551, 3.174, -18.049], [1.038, 5.01, -18.046], [3.722, 4.072, -18.046], [-0.762, 4.108, -16.648], [-3.411, 4.968, -16.641], [1.923, 3.21, -16.599], [2.833, 5.872, -16.582], [0.152, 6.775, -16.415], [0.144, 2.307, -15.328], [-1.665, 5.856, -15.197], [3.724, 4.121, -15.158], [-2.514, 3.232, -15.157], [1.037, 4.953, -15.149], [2.354, 4.493, -12.762], [-1.897, 4.426, -12.706], [2.089, 2.227, -11.085], [2.242, 6.673, -10.96], [-0.064, 6.704, -9.348], [-0.008, 2.232, -9.236], [0.002, -0.035, -7.837], [0.001, 4.505, -7.84], [2.234, 4.468, -6.376], [-2.234, 4.468, -6.376], [2.234, 2.234, -4.653], [2.234, 6.702, -4.653], [0.0, 6.702, -2.929], [0.0, 2.234, -2.929], [0.0, 0.0, -1.464], [0.0, 4.468, -1.464], [2.234, 4.468, 0.0], [-2.234, 4.468, 0.0], [2.234, 2.234, 1.724], [2.234, 6.702, 1.724], [0.0, 6.702, 3.447], [0.0, 2.234, 3.447], [0.0, 0.0, 4.912], [0.0, 4.468, 4.912], [2.234, 4.468, 6.376], [-2.234, 4.468, 6.376], [2.302, 2.236, 8.097], [2.187, 6.698, 8.093], [0.007, 2.24, 9.732], [0.014, 6.727, 9.879], [-0.013, 4.409, 11.228], [0.021, 0.114, 11.283], [2.232, 4.334, 12.685], [-2.207, 4.455, 12.746], [-1.739, 5.782, 15.148], [-2.561, 3.081, 15.129], [0.998, 4.855, 15.166], [3.605, 3.997, 15.188], [0.067, 2.224, 15.299], [0.114, 6.684, 16.424], [-0.859, 4.014, 16.59], [-3.506, 4.883, 16.586], [2.761, 5.742, 16.635], [1.862, 3.075, 16.641], [-1.698, 5.783, 18.058], [-2.619, 3.084, 18.043], [0.949, 4.882, 18.052], [3.66, 3.961, 18.061], [0.067, 2.208, 18.082], [2.747, 5.766, 19.522], [1.864, 3.09, 19.521], [-3.504, 4.877, 19.526], [0.095, 6.668, 19.526], [-0.846, 3.995, 19.524], [0.07, 2.209, 20.976], [3.647, 3.976, 20.98], [-1.711, 5.779, 20.981], [-2.607, 3.093, 20.99], [0.958, 4.872, 20.978], [2.755, 5.758, 22.437], [1.858, 3.093, 22.424], [-3.506, 4.893, 22.441], [0.076, 6.662, 22.447], [-0.826, 3.991, 22.441]]}}], "notes_on_the_results": {"notes": ["in cell 1 the two interfaces together are rich in the semiconductor's anions, as the search could choose among a face's endings and add atoms; a real contact with fewer to draw on could have another barrier", "the search could add or remove atoms at the chemical potentials given, as if from a reservoir, and the interface energy includes what that gained; had the two crystals been their only source, with pure elements left over or the alloy's proportions shifted, the same cells would give 1.16 J/m², or less if those elements reacted in turn", "along (001) this ordered alloy is a stack of pure planes, and the search tried only three of each face's four endings, so which parent compound's layer meets the contact, and a surplus of up to a plane, may come from that limit or from only a slight preference", "the learned potential has no spin; in r²SCAN the moments were started parallel, and some may have turned over; no other start was tried, though another order may lie lower, and the real crystal may be antiferromagnetic or nonmagnetic"]}, "run_times": ["structure search with the learned potential PET-MAD (79 atoms): 703 s on 16 vCPUs (AMD EPYC).", "r²SCAN relaxation in our DFT code (79 atoms): 220 s on 16 vCPUs (AMD EPYC).", "r²SCAN single point in our DFT code (79 atoms): 1,529 s on 16 vCPUs (AMD EPYC).", "r²SCAN relaxation of the bulk contact, strained and unstrained, in our DFT code (2 atoms): 21 s on 4 vCPUs (AMD EPYC)."]}